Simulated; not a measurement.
{"formula": "K2AcReN4", "space_group": "I-4", "property": "relaxed structure and formation energy", "method": {"name": "r²SCAN", "program": "dft", "known_error": "On compounds other than oxides and halides in our tests, it missed measured formation enthalpies by 0.06 eV per atom and volumes by 1.6% on average."}, "notes": ["A learned potential took the relaxation's first steps, and DFT finished it. No distortion of lower symmetry was looked for, except any that an order of spins or orbitals brings, so the crystal may be unstable against one.", "The values with spin–orbit coupling rest on a further run, with no atom moved. All the others leave it out.", "The hull is built from a list of measured and predicted phases of these elements, in the same method. Most of those were relaxed by a learned potential and then loosely by DFT, which in a few left the potential's cell as it was.", "In our tests the cohesive energies of 22 transition metals missed by 0.4 eV per atom on average, and a compound carries its elements' errors in proportion.", "A label such as K1 counts that element's sites, in the structure's order.", "The formation energy is relative to bcc K, fcc Ac, hcp Re and N₂ molecules.", "Our list of phases has no other structure of this formula, so none was compared.", "Actinium has no stable isotope, so this crystal is radioactive.", "The gap in r²SCAN is typically 20 to 30% too narrow, by our tests."], "values": {"formation_energy_eV_per_atom": -0.706, "energy_above_hull_meV_per_atom": 26, "cohesive_energy_eV_per_atom": 4.7, "band_gap_eV": 2.13, "gap_is_direct": false, "least_direct_gap_eV": 2.21, "density_g_per_cm3": 5.45, "volume_Å3_per_atom": 20.83, "magnetic_order": "none", "formation_energy_with_spin_orbit_eV_per_atom": -0.698, "band_gap_with_spin_orbit_eV": 2.06, "least_direct_gap_with_spin_orbit_eV": 2.06, "dimensions_of_bonding": 3, "is_polar": false, "nearest_neighbours_Å": {"Re–N": 1.82, "Ac–N": 2.45, "K–N": 2.71}, "neighbours": {"K1": "4 N at 2.71 Å [KN₄, with angles of 100 and 131°]", "K2": "8 N (4 at 3.09 and 4 at 3.59 Å)", "Ac": "4 N at 2.45 Å [AcN₄ tetrahedron, angles 102 to 125°]", "Re": "4 N at 1.82 Å [ReN₄ tetrahedron]", "N": "1 Re at 1.82 Å, 1 Ac at 2.45 Å and 3 K (1 at 2.71, 1 at 3.09 and 1 at 3.59 Å)"}, "shortest_distances_of_other_pairs_Å": {"K–K": 3.78, "K–Ac": 3.78, "K–Re": 3.78, "Ac–Re": 3.78}, "lowest_mixture_of_other_formulas": [{"formula": "K3ReN3", "space_group": "P2_1/c", "share_of_atoms": 0.438, "formation_energy_eV_per_atom": -0.47, "structure_is_from": "Alexandria"}, {"formula": "Ac3ReN5", "space_group": "I4cm", "share_of_atoms": 0.375, "formation_energy_eV_per_atom": -1.204, "structure_is_by_analogy": true}, {"formula": "K2ReN3", "space_group": "Cmce", "share_of_atoms": 0.125, "formation_energy_eV_per_atom": -0.489, "structure_is_by_analogy": true}, {"formula": "KN2", "space_group": "C2/m", "share_of_atoms": 0.062, "formation_energy_eV_per_atom": -0.21, "structure_is_from": "Alexandria"}], "energy_above_that_mixture_meV_per_atom": 26}, "structure": {"cell": {"a": 6.264, "c": 8.496}, "sites": [["K", "2a", 0, 0, 0], ["K", "2c", 0, 0.5, 0.25], ["Ac", "2b", 0, 0, 0.5], ["Re", "2d", 0, 0.5, 0.75], ["N", "8g", 0.1538, 0.3122, 0.6323]], "relaxed_in": "r²SCAN", "before_relaxation": {"source": "a calculated one from the Alexandria database", "space_group": "I-4", "cell": {"a": 6.127, "c": 9.327}, "sites": [["K", "2a", 0, 0, 0], ["K", "2c", 0, 0.5, 0.25], ["Ac", "2b", 0, 0, 0.5], ["Re", "2d", 0, 0.5, 0.75], ["N", "8g", 0.1527, 0.3025, 0.6399]]}}, "notes_on_the_results": {"notes": ["Through its 4 N, Ac shares corners with 4 Re. Through its 4 N, Re shares corners with 4 Ac. That count leaves out K.", "No moments survive from a start with parallel spins.", "The band gap is indirect, from a point near k = (0.2, 0.66, 0) to Γ. The least direct gap lies at Γ. Here k is in the reciprocal axes of the conventional cell."]}, "run_times": {"relaxation_and_ground_state": ["The learned potential PET-MAD, first guess at the structure, which DFT may not use (8 atoms): 9 s on 4 vCPUs (AMD EPYC).", "r²SCAN single point, 3 runs (8 atoms): from 13 s (4×4×4 k-mesh) to 36 s (4×4×4 k-mesh, spin-polarised) on 4 vCPUs (Intel Xeon), summing to 69 s.", "r²SCAN relaxation (8 atoms, 4×4×4 k-mesh, 9 steps): 89 s on 4 vCPUs (Intel Xeon).", "r²SCAN single point with band energies, 3 runs (8 atoms, 4×4×4 k-mesh): from 12 s (bands at 15 k-points) to 29 s (bands at 76 k-points) on 4 vCPUs (Intel Xeon), summing to 54 s.", "r²SCAN+SOC single point with band energies (8 atoms, 4×4×4 k-mesh, bands at 11 k-points): 64 s on 4 vCPUs (Intel Xeon).", "Together these used 19 vCPU-minutes."]}}